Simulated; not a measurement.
{"formula": "K2TlSc3F12", "space_group": "R-3m", "property": "refractive index and optical absorption", "method": {"name": "r²SCAN by independent particles, moved to HSE06's gap, without excitons, local fields, phonons or spin–orbit coupling", "program": "dft", "known_error": "In our tests on 54 crystals with direct gaps over 1.2 eV, it missed the refractive index measured below the gap by 3% on average, while Abbe numbers were about a quarter too high, and absorption near the edge was often only half the measured."}, "notes": ["If p, d or f levels of Tl form a band edge, spin–orbit coupling mixes them, which can brighten a weak or forbidden transition, though not one that parity forbids.", "The onsets share the error of HSE06's gap. In our tests on ten halides of Tl or Pb, HSE06 without spin–orbit coupling missed the measured gap by 0.3 eV on average, either way.", "In our tests on five halides of Tl or Pb, HSE06's gap with the coupling was 0.4 to 1.0 eV narrower than the measured one.", "Coordinates of k are in the reciprocal axes of the conventional cell.", "The remaining notes are on the crystal's structure and ground state.", "The gap of a halide in r²SCAN is typically 25 to 35% too narrow, by our tests."], "caution": "Some of these results are doubtful; see the notes after them.", "structure": {"cell": {"a": 7.781, "c": 18.424}, "sites": [["K", "6c", 0, 0, 0.3652], ["Tl", "3a", 0, 0, 0], ["Sc", "9d", 0.5, 0, 0.5], ["F", "18h", 0.1248, 0.8752, 0.1505], ["F", "18h", 0.1413, 0.8587, 0.7283]], "relaxed_in": "r²SCAN", "starting_structure": "a calculated one from the Alexandria database"}, "values": {"refractive_index_at_long_wavelengths": 1.48, "electronic_permittivity": 2.2, "refractive_index_at_589_nm": 1.5, "refractive_index_at_589_nm_by_polarisation": {"across c": 1.48, "along c": 1.53}, "birefringence_at_long_wavelengths": 0.049, "birefringence_at_589_nm": 0.053, "abbe_number": 54, "onset_of_direct_absorption_at_1_per_μm_eV": 6.73, "onset_above_band_gap_eV": 0.25, "onset_of_direct_absorption_at_10_per_μm_eV": 6.85, "direct_absorption_at_589_nm_per_μm": 0, "efficiency_of_an_ideal_solar_cell_0.5_μm_thick_by_direct_absorption_percent": 0.0}, "ground_state": {"method": "r²SCAN", "program": "dft", "energy_above_hull_meV_per_atom": 50, "magnetic_order": "none"}, "notes_on_the_results": {"notes": ["Every transition is moved up by 0.98 eV, which makes the least direct gap 6.52 eV, as in HSE06. The band gap in HSE06 is 6.49 eV, and without phonons nothing is absorbed between the two.", "The transition across r²SCAN's least direct gap, at the zone-boundary point k = (0, 0, 1.5), is forbidden or nearly so: its Kane energy 2|p|²/m is under 0.01 eV. The first transition at that point whose mean Kane energy is 1 eV or more lies 0.24 eV higher.", "The polarisations' onsets lie close together: their spread, from where one reaches 1 per μm to where all do, is 0.03 eV.", "Up to 14 eV, the mean ε₂, smoothed by 0.1 eV, has 5 peaks, of which the lowest in energy and the most prominent are 0.49 at 6.9 eV, 1.4 at 7.5 eV, 2.5 at 8.7 eV and 2.7 at 11.9 eV.", "Spin–orbit coupling, which is left out, narrows the least direct gap by 0.22 eV, and may move the onsets by as much."]}, "run_times": {"this_property": ["HSE06 single point with band energies (18 atoms, 16 k-points, bands at 2 k-points): 14 s on 16 vCPUs (Intel Xeon).", "r²SCAN single point with independent-particle optics (18 atoms, 4×4×4 k-mesh, 158 bands, k·p interpolation between the k-points): 72 s on 4 vCPUs (Intel Xeon).", "r²SCAN single point with independent-particle optics (18 atoms, 4×4×4 k-mesh, 1 k-point for the optics, 58 empty bands): 20 s on 4 vCPUs (Intel Xeon).", "Together these used 9.9 vCPU-minutes."]}}